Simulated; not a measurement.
{"formula": "Sr2ScInS5", "space_group": "Cmc2_1", "property": "electric field gradients and quadrupole couplings", "method": {"name": "r²SCAN", "program": "dft", "known_error": "In our tests on 74 crystals, 83 quadrupole couplings of various elements lay typically 10% from the measured ones, and within 25% four times in five, though small ones can be far off."}, "notes": ["The gradients are for atoms at rest. Vzz is the tensor's principal value of largest size. A coupling is the size of eQVzz/h, for the isotope's tabulated quadrupole moment Q (Stone, IAEA, INDC(NDS)-0833, 2021). A site's number counts its element's sites in the structure's order.", "Spin–orbit coupling is left out, which can move the gradients at and beside In. In our tests it moved some heavy elements' by next to nothing, and Bi's in Bi₂Se₃ by over half.", "The remaining notes are on the crystal's structure and ground state.", "The gap in r²SCAN is typically 20 to 30% too narrow, by our tests."], "caution": "Some of these results are doubtful; see the notes after them.", "values": {"sites": {"Sr1": {"Vzz_1e21_V_per_m2": -5.38, "asymmetry": 0.36, "isotope": "87Sr", "quadrupole_coupling_size_MHz": 39.7, "highest_NQR_line_MHz": 6.54}, "Sr2": {"Vzz_1e21_V_per_m2": -1.04, "asymmetry": 0.98, "isotope": "87Sr", "quadrupole_coupling_size_MHz": 7.71, "highest_NQR_line_MHz": 1.18}, "Sc": {"Vzz_1e21_V_per_m2": 1.02, "asymmetry": 0.27, "isotope": "45Sc", "quadrupole_coupling_size_MHz": 5.44, "highest_NQR_line_MHz": 1.16}, "In": {"Vzz_1e21_V_per_m2": 13.5, "asymmetry": 0.75, "Vzz_axis": "towards a neighbouring S", "isotope": "115In", "quadrupole_coupling_size_MHz": 252, "highest_NQR_line_MHz": 40.0}, "S1": {"Vzz_1e21_V_per_m2": -7.3, "asymmetry": 0.87, "isotope": "33S", "quadrupole_coupling_size_MHz": 12.3, "highest_NQR_line_MHz": 6.86}, "S2": {"Vzz_1e21_V_per_m2": -2.78, "asymmetry": 0.92, "isotope": "33S", "quadrupole_coupling_size_MHz": 4.67, "highest_NQR_line_MHz": 2.64}, "S3": {"Vzz_1e21_V_per_m2": 3.47, "asymmetry": 0.65, "isotope": "33S", "quadrupole_coupling_size_MHz": 5.83, "highest_NQR_line_MHz": 3.11}, "S4": {"Vzz_1e21_V_per_m2": -1.86, "asymmetry": 0.59, "isotope": "33S", "quadrupole_coupling_size_MHz": 3.12, "highest_NQR_line_MHz": 1.65}, "S5": {"Vzz_1e21_V_per_m2": 10.8, "asymmetry": 0.05, "isotope": "33S", "quadrupole_coupling_size_MHz": 18.2, "highest_NQR_line_MHz": 9.09}}}, "structure": {"cell": {"a": 3.955, "b": 17.21, "c": 12.545}, "sites": [["Sr", "4a", 0, 0.1128, 0], ["Sr", "4a", 0, 0.1371, 0.3696], ["Sc", "4a", 0, 0.2164, 0.6574], ["In", "4a", 0, 0.4515, 0.2338], ["S", "4a", 0, 0.056, 0.6188], ["S", "4a", 0, 0.2847, 0.0226], ["S", "4a", 0, 0.3094, 0.2991], ["S", "4a", 0, 0.3599, 0.6791], ["S", "4a", 0, 0.4941, 0.9089]], "relaxed_in": "r²SCAN", "starting_structure": "a calculated one from the Alexandria database"}, "ground_state": {"method": "r²SCAN", "program": "dft", "energy_above_hull_meV_per_atom": 22, "magnetic_order": "none"}, "notes_on_the_results": {"notes": ["By Löwdin's projections, In's p orbital along the axis of Vzz holds 0.50 electrons, and the two across it 0.55 each on average. These counts move charge from anions to cations, so they compare only between sites with like neighbours, and to about 0.03 electron. So small an imbalance says little about the gradient.", "Where the asymmetry is near 1, Vzz's sign and axis say little."]}, "run_times": {"this_property": ["r²SCAN single point with electric field gradients (18 atoms, 120 k-points): 20 s on 4 vCPUs (AMD EPYC).", "r²SCAN single point (18 atoms, 120 k-points): 29 s on 4 vCPUs (AMD EPYC).", "Together these used 3.3 vCPU-minutes."]}}